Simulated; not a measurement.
{"formula": "BiCd4O(BO3)3", "space_group": "Cm", "property": "piezoelectric response", "method": {"name": "r²SCAN, from the Berry phases and stresses of strained cells, the Born charges and the vibrations at Γ, at 0 K", "program": "dft", "known_error": "In our tests of r²SCAN on three crystals like wurtzite, d₃₃ was 2 to 20% from the measured one, and a soft crystal's coefficients, or those whose electrons' and atoms' parts largely cancel, can be much further off."}, "notes": ["The values leave out spin–orbit coupling."], "structure": {"cell": {"a": 8.003, "b": 15.795, "c": 3.533, "beta": 99.86}, "sites": [["Bi", "2a", 0.0052, 0, -0.0053], ["Cd", "4b", 0.1482, 0.3854, 0.3417], ["Cd", "4b", 0.272, 0.1814, 0.6478], ["B", "2a", 0.3859, 0, 0.719], ["B", "4b", 0.4583, 0.3012, 0.0948], ["O", "2a", 0.213, 0, 0.5936], ["O", "2a", 0.8183, 0, 0.4242], ["O", "4b", 0.098, 0.1464, 0.0827], ["O", "4b", 0.3008, 0.3229, 0.898], ["O", "4b", 0.4785, 0.2298, 0.3165], ["O", "4b", 0.4696, 0.0763, 0.7789]], "relaxed_in": "r²SCAN", "starting_structure": "a measured one from the Crystallography Open Database"}, "values": {"largest_longitudinal_e_C_per_m2": null, "largest_longitudinal_d_pC_per_N": null, "largest_shear_d_pC_per_N": null, "size_of_hydrostatic_d_pC_per_N": null, "largest_longitudinal_g_mV_m_per_N": null, "largest_thickness_coupling_k2_percent": null, "largest_shear_thickness_coupling_k2_percent": null, "largest_clamped_film_e31f_C_per_m2": null, "largest_harvesting_figure_GPa": null, "e_C_per_m2": null, "d_pC_per_N": null}, "ground_state": {"method": "r²SCAN", "program": "dft", "energy_above_hull_meV_per_atom": 3, "magnetic_order": "none"}, "notes_on_the_results": {"notes": ["No reliable coefficients were found. A vibration at Γ is imaginary, at 46i cm⁻¹, so in r²SCAN the crystal would distort, unless zero-point motion or heat holds it. The response to a strain is given only at a minimum. That vibration's kinetic energy is 61% O and 30% Cd. Moving the atoms along the vibration at 46i cm⁻¹ would lower the space group to P1.", "The remaining notes are on the crystal's structure and ground state.", "Without spin–orbit coupling, a wide gap in r²SCAN of an oxide of Bi is typically within about 10% of the measured edge of absorption."]}, "run_times": {"this_property": ["r²SCAN DFPT Γ-point phonons, permittivity and Born charges with their ground state (18 atoms, 48 k-points, further k-points of its own for the field's response): 41 s on 16 vCPUs (AMD EPYC)."]}}